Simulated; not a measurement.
{"formula": "RaNiIO6", "space_group": "P312", "property": "orbital make-up of the electronic states", "method": {"name": "r²SCAN, with Löwdin's projections of the states", "program": "our DFT code", "known_error": "In our tests on 61 crystals, our DFT code and VASP agreed within 0.05 eV on a centre and 1 point on a share nine times in ten, but another choice of orbitals often changes a share by 10 to 60% of itself, and typically moves a centre by 0.1 eV, or by 0.3 for an early metal's d and 0.7 for a metal's p."}, "notes": ["Our DFT code projects the states on free atoms' orbitals, made orthogonal by Löwdin's method, and our own script averages over energy, so counts and shares are approximate.", "A shell's centre is the mean energy of the middle 80% of its filled states, over all its element's atoms, and its marks are the means around their 10% and 90% points. Its count includes its share of the bonds, so a formally empty shell has one too.", "What a shell has below the lowest energy that is counted, as in the 2s bands of N, O and F, is left out, so its count can be short.", "Energies are from the valence-band top, and states are counted down to −12 eV. A shell may have gaps between its marks, so its centre is a mean and needn't be a level. Weight in a distant band can pull a mark far out, and the centre too.", "The shares of the highest filled and the lowest empty state are means over any states that are degenerate with them. Those within 0.3 eV can differ, since a flatter band nearby can outweigh that state.", "The rest of the states lies in shells that aren't named, such as most elements' outer s, or in no orbital, as between the atoms. Most metals' empty p shells aren't projected on, so their neighbours' counts and shares take in part of that weight.", "The empty d shell of Ra is projected on for the shares, and not for the counts.", "The d shell of Ra is wide enough to take in part of the neighbours' states, so its weight in the filled states can be too high.", "These states are calculated without spin–orbit coupling, which would split I 5p.", "The remaining notes are on the crystal's structure and ground state.", "Nearly all the compounds of Ra from which the hull is built are copies of like elements' compounds, so a missing competing phase is likelier than usual.", "r²SCAN can choose the wrong magnetic order, or give one to a crystal that really has none."], "caution": "The crystal's structure or ground state is in some doubt; see the notes after the results.", "values": {"filled_shells": {"Ni 3d": {"electrons_per_atom": 8.1, "centre_eV": -2.49, "lower_mark_eV": -5.0, "upper_mark_eV": -0.8}, "I 5p": {"electrons_per_atom": 1.4, "centre_eV": -6.93, "lower_mark_eV": -7.5, "upper_mark_eV": -4.9}, "O 2p": {"electrons_per_atom": 5.0, "centre_eV": -3.4, "lower_mark_eV": -6.9, "upper_mark_eV": -1.4}}, "shares_within_0.3_eV_of_the_valence_band_top_percent": {"O 2p": 61, "Ni 3d": 35, "Ra 6d": 1, "the rest": 3}, "shares_within_0.3_eV_of_the_conduction_band_bottom_percent": {"O 2p": 50, "Ni 3d": 44, "Ra 6d": 1, "I 5p": 1, "the rest": 4}, "shares_of_the_highest_filled_state_percent": {"O 2p": 62, "Ni 3d": 35, "Ra 6d": 1, "the rest": 2}, "shares_of_the_lowest_empty_state_percent": {"O 2p": 46, "Ni 3d": 45, "Ra 6d": 2, "I 5p": 2, "the rest": 5}, "other_spins_edge_below_the_valence_band_top_eV": 0.58, "other_spins_edge_above_the_conduction_band_bottom_eV": 1.01, "top_and_bottom_have_opposite_spins": false}, "structure": {"cell": {"a": 5.124, "c": 6.008}, "sites": [["Ra", "1a", 0, 0, 0], ["Ni", "1d", "1/3", "2/3", 0.5], ["I", "1f", "2/3", "1/3", 0.5], ["O", "6l", 0.3882, 0.0103, 0.6796]], "relaxed_in": "r²SCAN", "starting_structure": "a calculated one, made by putting other elements into a structure from the Materials Project or the Crystallography Open Database, with its cell estimated from like compounds, by learned potentials and a fit to DFT's volumes"}, "ground_state": {"method": "r²SCAN", "program": "our DFT code", "energy_above_hull_meV_per_atom": 0, "magnetic_order": "ferromagnetic", "kind_of_order_is_decided_in_this_method": false}, "notes_on_the_results": {"notes": ["The remaining notes are on the crystal's structure and ground state.", "The magnetic order is undecided, since the lowest states are too close to rank with confidence.", "A distortion to a lower symmetry strains the crystal by up to 2.2% and shifts atoms by up to 0.10 Å, which is averaged out in the structure that is given.", "Without a U, the gap in r²SCAN of a compound with moments on an open d shell can be several times too narrow."]}, "run_times": {"this_property": ["Our DFT code, r²SCAN single point with density of states, 2 runs (9 atoms, 245 k-points, 1,521-point k-mesh for the density of states, spin-polarised): 2.5 to 2.7 min each on 16 vCPUs (Intel Xeon).", "Of these, the runs added for the analysis of the shells (methods run: r²SCAN) used 43 vCPU-minutes.", "Of these, the runs added for the analysis of the band edges (methods run: r²SCAN) used 41 vCPU-minutes.", "A calculation may also rest on runs that weren't added for it."]}}